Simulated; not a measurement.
{"formula": "TiFe2Rh", "space_group": "F-43m", "property": "plasma frequency and Fermi velocity", "method": {"name": "r²SCAN", "program": "The DFT code and BoltzTraP2 26.3.1", "known_error": "In our tests on 28 metals, its plasma frequencies missed the measured ones by 13% in the median and were mostly too high, most of all in the magnets Fe and FeSn, at 1.7 and 2.6 times the measured."}, "notes": ["BoltzTraP2 interpolated the bands from 145 irreducible k-points. The sums over the Fermi surface are at 300 K, without spin–orbit coupling. The plasma frequency is Drude's, unscreened. All electrons are taken to have one mean free path λ, which isn't calculated. Correlations that make electrons heavier are left out.", "These are the figures of the magnetic order that is given, and can change much with that order.", "The remaining notes are on the crystal's structure and ground state.", "r²SCAN puts the magnetic metals Cr, Fe and Co too low in energy beside many of their compounds, so one that has been made can seem unstable, most of all where that element is among its competing phases.", "r²SCAN can give a metal moments that are too large, or that the real one lacks, and can choose the wrong order."], "values": {"plasma_frequency_eV": 3.25, "rms_fermi_velocity_1e5_m_per_s": 3.83, "resistivity_times_mean_free_path_1e-16_ohm_m2": 19.8, "spin_polarisation_of_current_percent": 55}, "structure": {"cell": {"a": 5.959}, "sites": [["Ti", "4a", 0, 0, 0], ["Fe", "4b", 0.5, 0.5, 0.5], ["Fe", "4c", 0.25, 0.25, 0.25], ["Rh", "4d", 0.75, 0.75, 0.75]], "relaxed_in": "r²SCAN", "starting_structure": "a calculated one from the Open Quantum Materials Database"}, "ground_state": {"method": "r²SCAN", "program": "dft", "energy_above_hull_meV_per_atom": 62, "magnetic_order": "ferrimagnetic"}, "notes_on_the_results": {"notes": ["The mean plasma frequency is 2.87 eV for the majority spin and 1.54 eV for the minority spin, which add in squares. In these sums the two spins have 0.27 and 0.10 states per eV and atom, with root-mean-square velocities of 3.94 and 3.50 × 10⁵ m/s. With one relaxation time, the current's spin polarisation is 55%, in favour of the majority spin."]}, "run_times": {"this_property": ["r²SCAN single point with band energies, 3 runs (4 atoms, 16×16×16 k-mesh, spin-polarised): from 36 s (bands at 56 k-points) to 44 s (bands at 320 k-points) on 4 vCPUs (Intel Xeon), summing to 1.9 min.", "BoltzTraP2, band interpolation and Boltzmann transport, 2 runs (4 atoms, 9 bands): 10 s (56 irreducible k-points) and 11 s (145 irreducible k-points) on 4 vCPUs (AMD EPYC).", "Together these used 9.1 vCPU-minutes."]}}